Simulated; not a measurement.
{"film": "amorphous In–Al–Zn oxide (In:Al:Zn = 3:1:2)", "defect": "an oxygen vacancy", "method": "Plane-wave PAW DFT in our DFT code, at the one k-point (¼, ¼, ¼) and at the film's own fixed lattice. r²SCAN found the structures, with the middle of a smooth cutoff at 330 eV in the searches and then at 540 eV. HSE06, DD-PBE0 and HISS are single points at those structures, at 510 eV. DD-PBE0 has 1/ε∞ = 0.274 of exact exchange, by the film's calculated ε∞, and HISS is a double range-separated hybrid. An even number of electrons was relaxed without spin, and then tested for a lower magnetic state in r²SCAN, but in the hybrids only at saddles with a narrow gap. \"HSE06, relaxed\" is no single point, but has each structure converged again in HSE06. At each charge DFT relaxed starting structures about the site, and for a full shell that stayed there a learned potential proposed more. The lowest form at the site was taken, which needn't be the lowest in the cell. Where hops were searched, it then settled, step by step, into any lower minimum that it reaches with its electrons kept, either over less than 0.2 eV or, if that minimum is no hop away, by a way no higher than its lowest hop. Values are for the settled form unless they say otherwise. A vacancy lies at that O site of the perfect film which is left over when all O are matched to those by the least movement, so it can move while trapped electrons stay on some of the same metals. An ionised one often settles at another site, and its main level then includes that move. Annealing, which wasn't done, would let an ionised one find lower sites and the glass close up further about it, and so raise its levels. Where no other start held two electrons, some moved metals or an O by 1 to 3 Å to make room for them, and how fast such a form arises is unknown. A formation energy has the Fermi level at the conduction edge, counts O from ½O₂ and H from ½H₂ at rest, and has Kumagai and Oba's correction for a charge's images. A level (q/q′) is the Fermi level at which those charges tie. Levels are counted from the same method's conduction edge in the perfect cell, with its atoms at rest, so a negative one is in the gap and a positive one in the band. A hop moves an O or H by over 1.5 Å to another site, or changes what an H is bonded to. It keeps any trapped electrons at every minimum and saddle on its way, and in r²SCAN has a barrier back of at least 0.15 eV. Its barrier is r²SCAN's highest saddle over the start, with no zero-point energy or correction for images. Where it has several, those within 0.1 eV of that one were tested too, and some lower ones, as where its prefactor is large. Its rate adds the waiting time over any of them that lengthens the wait by a quarter or more in some method. An untested one may still be the slowest. A rate is along that one way, and counts no time in any minimum but the start. A hop's end may fall further. A single hop may be undone, so these aren't the activation energies of diffusion. Rates are from harmonic transition-state theory with quantum modes and no thermal expansion, times Skodje and Truhlar's tunnelling factor for a parabolic barrier. A prefactor is one saddle's rate divided by exp(−barrier/kT), so it includes the zero-point energy, which the barrier leaves out. Every method's rate has r²SCAN's prefactor, in which any other mode within 15 cm⁻¹ of zero counts as 15. A site that has no such form, as one that traps nothing, has no value. A hop is a site's lowest of its sort in r²SCAN, even where the defect would sooner ionise. A site has no value where none of that sort was converged, and may have none where its search suggests a lower one, so those that have one needn't be typical. Nor has it one in a method in which the hop is shallow, with a filled level at its start or a counted saddle over the conduction edge or within 0.3 eV of it. Two sites of a cell that give the same values, as where they lead to one form, count once. Each quantity is over the sites that have it in all the methods shown, and a method that lacks over a fifth of its sites isn't shown. Sites are grouped by the metals about the vacant site, the hydroxyl's O or the hydride, and for a level about the O that was taken out.", "film's_making": "The film is modelled by 6 cubic and periodic cells of 154 atoms, with no surface and no hydrogen of their own. They're fully oxidised (In at +3, Al at +3, Zn at +2), so no cation dopes them, and they have no carriers. A learned potential cooled each from a melt, at 30 K/ps from 1,900 to 700 K, at no pressure. Its cations began mixed at random, and cells so small can't show whether they would separate. r²SCAN relaxed the cells to zero pressure, though a cube keeps a shear stress, mostly of 1 to 2 GPa, and aged them: it put a vacancy (neutral, and +2) or a proton at each O, or a hydride beside each metal atom, relaxed, undid that and relaxed again, and kept forms that were over 0.04 eV lower with no O–O or metal–metal bond. A wider search can still find lower ones. A sputtered or ALD film isn't made so, and its structure may differ.", "known_errors": {"levels": "A random sample of defects was repeated, across some tens of amorphous oxides of In or Sn with various other cations. At the same structures, 34 r²SCAN levels differed in VASP by 0.03 eV, and 70 formation energies by 0.05 (root mean squares; 2 and 4% of the gap). From each method's conduction edge, 136 levels lay on average 0.53 eV higher in r²SCAN than in the RPA with G₀W₀'s edge, and 0.38 higher in HSE06 (20 and 14% of G₀W₀'s gap). DD-PBE0's and HISS's differed from the RPA's by 2 and 4% of it (root mean squares), though their gaps are 19 and 23% wider. None of those was a one-electron level, or that of a hydroxyl's own search. The following tests are of the same methods in amorphous In–Ga–Zn oxides, and not in this film. At 34 sites r²SCAN's search was repeated with twice the effort and another seed. Of their 60 forms, 49 kept their energy within 0.05 eV. Seven came out lower, by up to 0.4 eV (about 30% of r²SCAN's gap), and four higher, by up to 0.75. Forms in five compositions were relaxed again in cells eight times as large, in r²SCAN at the lower cutoff and with no new search. Some bare vacancies then gave their electrons to the band, and fell by 0.4 to 1.5 eV (30% of r²SCAN's gap or more), so the small cell can hold forms that a film wouldn't. They were all three neutral ones whose filled level lay within 0.3 eV of the conduction edge, three of 13 from there to 0.7, and seven of nine at +1 within 0.6, but none of 13 deeper forms. With electrons kept at the defect, 39 levels moved by 0.05 eV (root mean square; 4% of that gap), and 81 formation energies by 0.06, but 20 others, in which more than five atoms move over 0.5 Å, by 0.18 (15%). Where the ionised vacancy barely stays at its site, how far it settles depends on the search. ", "hops": "A random sample of defects was repeated, across some tens of amorphous oxides of In or Sn with various other cations. At the same structures, 55 r²SCAN barriers differed in VASP by 0.04 eV (root mean square; 5% of their mean). Against the RPA at the same structures, 227 barriers differed by 14% of their mean in r²SCAN, 8% in HSE06, 7% in DD-PBE0 and 18% in HISS (root mean squares). On average r²SCAN's were 7% lower, and HISS's 7% higher. The following tests are of the same methods in amorphous In–Ga–Zn oxides, and not in this film. At 34 sites r²SCAN's search was repeated with twice the effort and another seed. Of their 50 lowest barriers, 37 stayed within 0.05 eV. The rest moved by a median of 24%, and three several-fold, mostly as the defect began in another form. At the full cutoff and with opposite finite differences, 12 hops' r²SCAN prefactors moved by 0.08 of a decade (root mean square; 20%), but the harmonic approximation itself wasn't tested. Converged again in cells eight times as large, in r²SCAN at the lower cutoff, 61 barriers moved by 0.10 eV (root mean square; 12% of their mean), and most where the defect rearranges the film widely. Nine more had saddles whose filled level lay over r²SCAN's conduction edge or within 0.3 eV of it, and at least four of those ionised. Even with their electrons kept at the defect, the nine fell by 25% on average (17% in HSE06 at those structures), and two by over 75%. "}, "lab_check": {"levels": "Nothing that this method gives for defects in this film has been checked against measurements. Against six measured amorphous oxides with Sn or Mg, HSE06's gaps were on average 31% too narrow, and HISS's and DD-PBE0's 12 and 15% off (root mean squares). What follows is of the same method in oxides of In, Ga and Zn alone. We found no measured thermodynamic level or formation energy of this defect in an amorphous film, so those and their trends with composition are unchecked. In crystalline ZnO, each method makes the vacancy deep, with no stable +1 charge, as is observed. Its filled level's depth there was 32% (1.0 eV) less than its absorption peak's energy in HSE06, which misses our bar of 0.8 eV, and 9 to 11% less in DD-PBE0 and HISS. With no bar set, 53 neutral vacancies' filled levels in amorphous InGaZnO₄ were compared with the mean optical depths of states in two sorts of transistor, which were put down to vacancies only by comparison with DFT. On average HSE06's were 17 and 31% too shallow, DD-PBE0's 36 and 13% too deep, and HISS's within 15%. HSE06's gap of amorphous InGaZnO₄ is 21% under measured ones, and DD-PBE0's and HISS's are 8 to 9% over.", "hops": "Nothing that this method gives for defects in this film has been checked against measurements. Against six measured amorphous oxides with Sn or Mg, HSE06's gaps were on average 31% too narrow, and HISS's and DD-PBE0's 12 and 15% off (root mean squares). What follows is of the same method in oxides of In, Ga and Zn alone. We found no measured barrier or rate that is known to be this defect's, so these values are unchecked. Models of films' anneals and transistors' drift that were built on like calculations have missed their tests against measurements."}, "density_g/cm³": 5.88, "sites": "24 in 6 cells, each chosen at random, apart from its cell's others", "of_which_are_in_a_lower_form_of_their_cell,_to_which_the_defect_led,_and_needn't_be_typical": 2, "mean_gap_eV": {"r²SCAN": 1.38, "HSE06": 2.45, "DD-PBE0": 3.38, "HISS": 3.36, "HSE06, relaxed": 2.52}, "sites_that_trap_no_further_electrons_in_r²SCAN,_which_alone_searched_them": 0, "other_sites_by_their_stable_charge_at_the_conduction_edge,_before_any_hop": {"r²SCAN": {"+2": 22, "0": 2}, "HSE06": {"+2": 17, "0": 7}, "DD-PBE0": {"0": 17, "+2": 7}, "HISS": {"0": 13, "+2": 11}, "HSE06, relaxed": {"+2": 14, "0": 7}}, "sites_whose_lowest_way_out_found_in_r²SCAN_is_to_ionise,_by_charge": {"0": 24}, "the level (+2/0) from the conduction edge, in eV": {"sites": 21, "mean": {"r²SCAN": 0.46, "HSE06": 0.27, "DD-PBE0": -0.12, "HISS": -0.04, "HSE06, relaxed": 0.23}, "standard_deviation": {"r²SCAN": 0.39, "HSE06": 0.39, "DD-PBE0": 0.39, "HISS": 0.41, "HSE06, relaxed": 0.39}, "least": {"r²SCAN": -0.08, "HSE06": -0.34, "DD-PBE0": -0.72, "HISS": -0.69, "HSE06, relaxed": -0.36}, "most": {"r²SCAN": 1.18, "HSE06": 0.96, "DD-PBE0": 0.59, "HISS": 0.76, "HSE06, relaxed": 0.92}, "HSE06's_mean_by_the_metals": {"In2Zn": "0.21 at 3 sites", "In3Zn": "0.15 at 6 sites", "InAlZn2": "0.51 at 3 sites"}, "note": "At 4 of those 21 sites it rests on a form that is shallow in r²SCAN, with a filled level over the conduction edge or within 0.3 eV of it, and half or more of such forms ionised in a larger cell of an In–Ga–Zn oxide."}, "the level (+2/0) from the conduction edge once each charge has made the most downhill of its lowest few hops, if any, in eV": {"sites": 21, "mean": {"r²SCAN": 0.63, "HSE06": 0.46, "DD-PBE0": 0.08, "HISS": 0.17, "HSE06, relaxed": 0.43}, "standard_deviation": {"r²SCAN": 0.35, "HSE06": 0.36, "DD-PBE0": 0.36, "HISS": 0.38, "HSE06, relaxed": 0.36}, "least": {"r²SCAN": 0.14, "HSE06": -0.07, "DD-PBE0": -0.44, "HISS": -0.37, "HSE06, relaxed": -0.11}, "most": {"r²SCAN": 1.7, "HSE06": 1.53, "DD-PBE0": 1.15, "HISS": 1.26, "HSE06, relaxed": 1.5}, "HSE06's_mean_by_the_metals": {"In2Zn": "0.45 at 3 sites", "In3Zn": "0.30 at 6 sites", "InAlZn2": "0.56 at 3 sites"}, "note": "At 3 of those 21 sites it rests on a form that is shallow in r²SCAN, with a filled level over the conduction edge or within 0.3 eV of it, and half or more of such forms ionised in a larger cell of an In–Ga–Zn oxide."}, "the level (+2/0) from the conduction edge with both charges at the chosen site, before any settling elsewhere, in eV": {"sites": 20, "mean": {"r²SCAN": 0.25, "HSE06": 0.06, "DD-PBE0": -0.32, "HISS": -0.25, "HSE06, relaxed": 0.03}, "standard_deviation": {"r²SCAN": 0.34, "HSE06": 0.36, "DD-PBE0": 0.36, "HISS": 0.4, "HSE06, relaxed": 0.35}, "least": {"r²SCAN": -0.22, "HSE06": -0.41, "DD-PBE0": -0.8, "HISS": -0.85, "HSE06, relaxed": -0.43}, "most": {"r²SCAN": 1.11, "HSE06": 0.96, "DD-PBE0": 0.59, "HISS": 0.76, "HSE06, relaxed": 0.92}, "HSE06's_mean_by_the_metals": {"In2Zn": "0.04 at 3 sites", "In3Zn": "-0.07 at 5 sites", "InAlZn2": "0.29 at 3 sites"}, "note": "At 3 of those 20 sites it rests on a form that is shallow in r²SCAN, with a filled level over the conduction edge or within 0.3 eV of it, and half or more of such forms ionised in a larger cell of an In–Ga–Zn oxide."}, "the formation energy at charge +2, in eV": {"sites": 23, "mean": {"r²SCAN": 2.86, "HSE06": 2.99, "DD-PBE0": 3.82, "HISS": 4.04, "HSE06, relaxed": 3.05}, "standard_deviation": {"r²SCAN": 0.67, "HSE06": 0.7, "DD-PBE0": 0.7, "HISS": 0.73, "HSE06, relaxed": 0.7}, "least": {"r²SCAN": 1.82, "HSE06": 1.84, "DD-PBE0": 2.64, "HISS": 2.69, "HSE06, relaxed": 1.9}, "most": {"r²SCAN": 4.24, "HSE06": 4.27, "DD-PBE0": 5.09, "HISS": 5.32, "HSE06, relaxed": 4.33}, "HSE06's_mean_by_the_metals": {"In2Zn2": "3.36 at 3 sites", "In3Zn": "2.82 at 6 sites"}}, "the formation energy at charge 0, in eV": {"sites": 22, "mean": {"r²SCAN": 3.83, "HSE06": 3.58, "DD-PBE0": 3.64, "HISS": 4.01, "HSE06, relaxed": 3.58}, "standard_deviation": {"r²SCAN": 0.81, "HSE06": 0.83, "DD-PBE0": 0.83, "HISS": 0.87, "HSE06, relaxed": 0.83}, "least": {"r²SCAN": 2.79, "HSE06": 2.47, "DD-PBE0": 2.49, "HISS": 2.72, "HSE06, relaxed": 2.48}, "most": {"r²SCAN": 5.78, "HSE06": 5.59, "DD-PBE0": 5.66, "HISS": 6.14, "HSE06, relaxed": 5.56}, "HSE06's_mean_by_the_metals": {"In2Zn": "3.03 at 3 sites", "In3Zn": "3.34 at 5 sites", "InAlZn2": "4.20 at 3 sites"}, "note": "At 4 of those 22 sites it rests on a form that is shallow in r²SCAN, with a filled level over the conduction edge or within 0.3 eV of it, and half or more of such forms ionised in a larger cell of an In–Ga–Zn oxide."}, "the trapped electrons' Kohn–Sham level, where it's the highest filled one, at charge 0, from the conduction edge, in eV": {"sites": 22, "mean": {"r²SCAN": -0.67, "HSE06": -1.22, "DD-PBE0": -2.04, "HISS": -1.71, "HSE06, relaxed": -1.3}, "standard_deviation": {"r²SCAN": 0.39, "HSE06": 0.51, "DD-PBE0": 0.55, "HISS": 0.63, "HSE06, relaxed": 0.43}, "least": {"r²SCAN": -1.42, "HSE06": -2.16, "DD-PBE0": -3.03, "HISS": -2.79, "HSE06, relaxed": -2.16}, "most": {"r²SCAN": -0.03, "HSE06": -0.38, "DD-PBE0": -1.13, "HISS": -0.67, "HSE06, relaxed": -0.64}, "HSE06's_mean_by_the_metals": {"In2Zn": "-1.14 at 3 sites", "In3Zn": "-1.40 at 5 sites", "InAlZn2": "-1.26 at 3 sites"}, "note": "It leaves out any site whose level is buried in the valence band in one of these methods, and so may be too shallow. At 4 of those 22 sites it rests on a form that is shallow in r²SCAN, with a filled level over the conduction edge or within 0.3 eV of it, and half or more of such forms ionised in a larger cell of an In–Ga–Zn oxide."}, "the barrier of the lowest hop found at charge +2 (the vacancy moves), in eV": {"sites": 23, "mean": {"r²SCAN": 0.6, "HSE06": 0.63, "DD-PBE0": 0.64, "HISS": 0.67, "HSE06, relaxed": 0.63}, "standard_deviation": {"r²SCAN": 0.21, "HSE06": 0.22, "DD-PBE0": 0.23, "HISS": 0.27, "HSE06, relaxed": 0.23}, "least": {"r²SCAN": 0.23, "HSE06": 0.16, "DD-PBE0": 0.15, "HISS": 0.09, "HSE06, relaxed": 0.15}, "most": {"r²SCAN": 0.91, "HSE06": 1.0, "DD-PBE0": 1.03, "HISS": 1.12, "HSE06, relaxed": 1.0}, "HSE06's_mean_by_the_metals": {"In2Zn2": "0.59 at 3 sites", "In3Zn": "0.65 at 6 sites"}}, "log10 of the rate per second of the lowest hop found at charge +2 (the vacancy moves), at 100 °C": {"sites": 23, "mean": {"r²SCAN": 4.8, "HSE06": 4.4, "DD-PBE0": 4.3, "HISS": 3.8, "HSE06, relaxed": 4.4}, "standard_deviation": {"r²SCAN": 2.7, "HSE06": 2.8, "DD-PBE0": 2.8, "HISS": 3.1, "HSE06, relaxed": 2.8}}, "log10 of the rate per second of the lowest hop found at charge +2 (the vacancy moves), at 250 °C": {"sites": 23, "mean": {"r²SCAN": 7.1, "HSE06": 6.8, "DD-PBE0": 6.8, "HISS": 6.4, "HSE06, relaxed": 6.9}, "standard_deviation": {"r²SCAN": 1.9, "HSE06": 1.9, "DD-PBE0": 2.0, "HISS": 2.2, "HSE06, relaxed": 2.0}}, "log10 of the rate per second of the lowest hop found at charge +2 (the vacancy moves), at 400 °C": {"sites": 23, "mean": {"r²SCAN": 8.4, "HSE06": 8.2, "DD-PBE0": 8.1, "HISS": 7.9, "HSE06, relaxed": 8.2}, "standard_deviation": {"r²SCAN": 1.5, "HSE06": 1.5, "DD-PBE0": 1.5, "HISS": 1.7, "HSE06, relaxed": 1.5}, "note": "At 1 of the 24 sites the hop is too fast for the theory in some method, and the mean takes its formula's rate all the same, up to kT/h."}, "the barrier of the lowest hop found at charge 0 (the vacancy moves), in eV": {"sites": 16, "mean": {"DD-PBE0": 1.67}, "standard_deviation": {"DD-PBE0": 0.52}, "least": {"DD-PBE0": 0.31}, "most": {"DD-PBE0": 2.31}, "note": "In r²SCAN the defect would probably ionise first at 16 of them, and the hop is shallow at 15 of them, where a larger cell would probably lower its barrier."}, "log10 of the rate per second of the lowest hop found at charge 0 (the vacancy moves), at 100 °C": {"sites": 16, "mean": {"DD-PBE0": -9.2}, "standard_deviation": {"DD-PBE0": 6.9}}, "log10 of the rate per second of the lowest hop found at charge 0 (the vacancy moves), at 250 °C": {"sites": 16, "mean": {"DD-PBE0": -2.6}, "standard_deviation": {"DD-PBE0": 5.0}}, "log10 of the rate per second of the lowest hop found at charge 0 (the vacancy moves), at 400 °C": {"sites": 16, "mean": {"DD-PBE0": 1.0}, "standard_deviation": {"DD-PBE0": 3.9}}}